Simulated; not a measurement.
{"formula": "Rb3Mg2Br2Cl5", "space_group": "I4/mmm", "property": "electric field gradients and quadrupole couplings", "method": {"name": "r²SCAN+rVV10", "program": "dft", "known_error": "In our tests on 74 crystals, 83 quadrupole couplings of various elements lay typically 10% from the measured ones, and within 25% four times in five, though small ones can be far off."}, "notes": ["The gradients are for atoms at rest. Vzz is the tensor's principal value of largest size. A coupling is the size of eQVzz/h, for the isotope's tabulated quadrupole moment Q (Stone, IAEA, INDC(NDS)-0833, 2021). A site's number counts its element's sites in the structure's order.", "The remaining notes are on the crystal's structure and ground state.", "The gap of a halide in r²SCAN+rVV10 is typically 25 to 35% too narrow, by our tests."], "values": {"sites": {"Rb1": {"Vzz_1e21_V_per_m2": 0.3, "asymmetry": 0.0, "isotope": "87Rb", "quadrupole_coupling_size_MHz": 0.972, "highest_NQR_line_MHz": 0.486}, "Rb2": {"Vzz_1e21_V_per_m2": 0.038, "asymmetry": 0.0, "isotope": "87Rb", "quadrupole_coupling_size_MHz": 0.122, "highest_NQR_line_MHz": 0.061}, "Mg": {"Vzz_1e21_V_per_m2": -0.092, "asymmetry": 0.0, "isotope": "25Mg", "quadrupole_coupling_size_MHz": 0.443, "highest_NQR_line_MHz": 0.133}, "Br": {"Vzz_1e21_V_per_m2": 9.54, "asymmetry": 0.0, "isotope": "79Br", "quadrupole_coupling_size_MHz": 71.2, "highest_NQR_line_MHz": 35.6}, "Cl1": {"Vzz_1e21_V_per_m2": 8.31, "asymmetry": 0.0, "Vzz_axis": "along c (towards a neighbouring Mg)", "isotope": "35Cl", "quadrupole_coupling_size_MHz": 16.4, "highest_NQR_line_MHz": 8.2}, "Cl2": {"Vzz_1e21_V_per_m2": 8.15, "asymmetry": 0.07, "Vzz_axis": "at right angles to c (towards a neighbouring Mg)", "isotope": "35Cl", "quadrupole_coupling_size_MHz": 16.1, "highest_NQR_line_MHz": 8.06}}}, "structure": {"cell": {"a": 4.983, "c": 26.717}, "sites": [["Rb", "2a", 0, 0, 0], ["Rb", "4e", 0, 0, 0.1789], ["Mg", "4e", 0, 0, 0.406], ["Br", "4e", 0, 0, 0.3065], ["Cl", "2b", 0, 0, 0.5], ["Cl", "8g", 0, 0.5, 0.0917]], "relaxed_in": "r²SCAN+rVV10", "starting_structure": "a calculated one from the Alexandria database"}, "ground_state": {"method": "r²SCAN+rVV10", "program": "dft", "energy_above_hull_meV_per_atom": 0, "magnetic_order": "none"}, "notes_on_the_results": {"notes": ["By Löwdin's projections, Cl1's p orbital along the axis of Vzz holds 1.87 electrons, and the two across it 1.96 each on average; Cl2's p orbital along the axis of Vzz holds 1.87 electrons, and the two across it 1.96 each on average. These counts move charge from anions to cations, so they compare only between sites with like neighbours, and to about 0.03 electron. In our tests an imbalance of under 0.2 electron followed the gradient poorly."]}, "run_times": {"this_property": ["r²SCAN+rVV10 single point with electric field gradients (12 atoms, 128 k-points): 23 s on 4 vCPUs (Intel Xeon).", "r²SCAN+rVV10 single point (12 atoms, 128 k-points): 32 s on 4 vCPUs (Intel Xeon).", "Together these used 3.7 vCPU-minutes."]}}